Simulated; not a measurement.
{"formula": "Ti5N2", "space_group": "C2/c", "property": "surface energy and work function", "of": {"face": "(0 0 1)", "termination": "Ti, with Ti at 0.64 Å and N at 0.99 Å beneath it as cut"}, "method": {"name": "r²SCAN on a slab", "program": "dft", "known_error": "In our r²SCAN tests, work functions were 0.2 eV too low on average and up to 0.7 (37 faces of 16 crystals), and five elements' mean surface energies within 21% of measurement; compounds' are untested."}, "notes": ["The surface stress is rough: in our test on one face of a metal, it went from 0.8 to 1.9 N/m with the mesh and the thickness.", "The cut breaks 51.4 Ti–Ti (2.82 to 3.07 Å) and 12.1 Ti–N (2.06 Å) bonds per nm², for the two new faces together.", "The slab is bare and stoichiometric. A learned potential (PET-OMat) chose its cut and starting positions, from which r²SCAN relaxed it. A reconstruction may have been missed, and no other thickness was tried."], "structure": {"cell": {"a": 13.258, "b": 4.987, "c": 5.729, "beta": 104.01}, "sites": [["Ti", "4e", 0, 0.0706, 0.25], ["Ti", "8f", 0.1016, 0.4411, 0.9805], ["Ti", "8f", 0.2062, 0.0654, 0.6342], ["N", "8f", 0.1488, 0.2423, 0.3029]], "relaxed_in": "r²SCAN", "starting_structure": "a calculated one from the Alexandria database", "slab": {"atoms": 28, "thickness_A": 11.1, "surface_cell": {"a": 4.99, "b": 7.08, "gamma": 69.4}}}, "values": {"surface_energy_J_per_m2": 2.63, "work_function_eV": 2.94, "tensile_surface_stress_averaged_over_directions_N_per_m": 0.6, "outer_atoms_move_out_from_slab_middle_A": {"Ti": -0.49}}, "ground_state": {"method": "r²SCAN", "program": "dft", "energy_above_hull_meV_per_atom": 30, "magnetic_order": "none"}, "run_times": {"this_property": ["The learned potential PET-OMat, first guess at the structure, which DFT may not use (14 atoms): 11 s on 4 vCPUs (AMD EPYC).", "The learned potential PET-OMat, screening and relaxations of candidate slabs, 4 runs (at most 112 atoms): from 46 s (1 face) to 3.4 min (18 faces) on 16 vCPUs, summing to 6.0 min.", "r²SCAN relaxation in a fixed cell (28 atoms, 56 k-points, cell with vacuum, 5 steps): 3.9 min on 4 vCPUs (Intel Xeon 6975P-C).", "r²SCAN relaxation in a fixed cell, 4 runs (cell with vacuum): from 36 s (28 atoms, 48 k-points, 6 steps) to 5.2 min (98 atoms, 16 k-points, 10 steps) on 16 vCPUs, summing to 10 min.", "r²SCAN single point, 2 runs (cell with vacuum): 1.9 min (28 atoms, 110 k-points) and 4.0 min (56 atoms, 60 k-points) on 4 vCPUs (AMD EPYC).", "r²SCAN single point, 5 runs: from 25 s (14 atoms, 1,056 k-points) to 4.1 min (98 atoms, 33 k-points, cell with vacuum) on 16 vCPUs, summing to 7.8 min.", "r²SCAN single point, 2 runs: 17 s (14 atoms, 1,210 k-points) and 73 s (28 atoms, 660 k-points) on 16 vCPUs (AMD EPYC).", "Together these used 7.4 vCPU-hours.", "These runs were for 5 cuts of its faces together."]}}